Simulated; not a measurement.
{"formula": "BaCa3I8", "space_group": "R-3m", "property": "relaxed structure and formation energy", "method": {"name": "r²SCAN+rVV10", "program": "our DFT code", "known_error": "On layered crystals in our tests, it missed measured formation enthalpies by 0.08 eV per atom and volumes by 1.9% on average. Its competing phases and elements may have used any of our builds. Put on one zero, their energies agreed within 0.13 meV per atom in nine of ten, but about one magnetic run in fifty ended in another state."}, "notes": ["The values with spin–orbit coupling rest on a further run, with no atom moved. All the others leave it out. In our tests on six compounds, our DFT code and VASP differed by 0.01 eV per atom on average in the coupling's effect on the formation energy.", "The hull is built from a list of measured and predicted phases of these elements, in the same method. Most of those were relaxed by a learned potential and then loosely by DFT, which in a few left the potential's cell as it was.", "A label such as I1 counts that element's sites, in the structure's order.", "The formation energy is relative to bcc Ba, fcc Ca and solid I₂.", "Our list of phases has no other structure of this formula, so none was compared.", "The gap of a halide in r²SCAN+rVV10 is typically 25 to 35% too narrow, by our tests.", "With spin–orbit coupling a gap in r²SCAN+rVV10 is usually too narrow, so it needn't be nearer the real one than the gap without."], "values": {"formation_energy_eV_per_atom": -1.867, "energy_above_hull_meV_per_atom": 43, "cohesive_energy_eV_per_atom": 3.57, "band_gap_eV": 3.77, "gap_is_direct": true, "least_direct_gap_eV": 3.77, "density_g_per_cm3": 4.07, "volume_Å3_per_atom": 43.3, "magnetic_order": "none", "formation_energy_with_spin_orbit_eV_per_atom": -1.849, "band_gap_with_spin_orbit_eV": 3.5, "least_direct_gap_with_spin_orbit_eV": 3.5, "dimensions_of_bonding": 2, "is_polar": false, "nearest_neighbours_Å": {"Ca–I": 3.14, "Ba–I": 3.39}, "neighbours": {"Ba": "6 I at 3.39 Å [BaI₆ octahedron, angles 85 to 95°]", "Ca": "6 I (4 at 3.14 and 2 at 3.19 Å) [CaI₆ octahedron, angles 86 to 94°]", "I1": "3 Ca at 3.19 Å", "I2": "2 Ca at 3.14 Å and 1 Ba at 3.39 Å"}, "lowest_mixture_of_other_formulas": [{"formula": "CaI2", "space_group": "P-3m1", "share_of_atoms": 0.75, "formation_energy_eV_per_atom": -1.849, "structure_is_from": "the Materials Project"}, {"formula": "BaI2", "space_group": "Pnma", "share_of_atoms": 0.25, "formation_energy_eV_per_atom": -2.096, "structure_is_from": "the Materials Project"}], "energy_above_that_mixture_meV_per_atom": 43}, "structure": {"cell": {"a": 9.286, "c": 20.874}, "sites": [["Ba", "3a", 0, 0, 0], ["Ca", "9e", 0.5, 0, 0], ["I", "6c", 0, 0, 0.2501], ["I", "18h", 0.1542, 0.8458, 0.5815]], "relaxed_in": "r²SCAN+rVV10", "before_relaxation": {"source": "a calculated one from the Alexandria database", "space_group": "C2/m", "cell": {"a": 16.084, "b": 9.446, "c": 9.444, "beta": 124.93}, "sites": [["Ba", "2a", 0, 0, 0], ["Ca", "2b", 0, 0.5, 0], ["Ca", "4f", 0.25, 0.25, 0.5], ["I", "4i", 0.2566, 0, 0.7382], ["I", "4i", 0.2592, 0, 0.285], ["I", "8j", 0.0099, 0.2691, 0.2533]]}}, "notes_on_the_results": {"notes": ["DFT reaches this structure both by itself and after a learned potential has taken the relaxation's first steps. No distortion of lower symmetry was looked for, except any that an order of spins or orbitals brings, so the crystal may be unstable against one.", "The crystal's relaxation began in space group C2/m with 12 atoms in the primitive cell, and ended within 0.03 Å of the higher symmetry of space group R-3m.", "Through its 6 I, Ba shares edges with 6 Ca. Through its 6 I, Ca shares edges with 2 Ba and 4 Ca.", "The strongest bonds, judged by their lengths, form layers, and the shortest contact between those is I–I at 4.21 Å.", "The relaxed crystal is itself among the listed phases, one from Alexandria.", "No moments survive from a start with parallel spins.", "The band gap is direct, at Γ."]}, "run_times": {"relaxation_and_ground_state": ["The learned potential PET-MAD, first guess at the structure, which DFT may not use (12 atoms): 9 s on 4 vCPUs (Intel Xeon).", "Our DFT code, r²SCAN+rVV10 single point, 3 runs (12 atoms): from 14 s (16 k-points) to 30 s (24 k-points, spin-polarised) on 4 vCPUs (Intel Xeon), summing to 70 s.", "Our DFT code, r²SCAN+rVV10 relaxation, 4 runs (12 atoms): from 4 s (16 k-points, 2 steps) to 18 s (24 k-points, 6 steps) on 16 vCPUs, summing to 36 s.", "Our DFT code, r²SCAN+rVV10 single point with band energies (12 atoms, 24 k-points, bands at 66 k-points): 8 s on 16 vCPUs (AMD EPYC).", "Our DFT code, r²SCAN+rVV10 single point with band energies (12 atoms, 24 k-points, bands at 5 k-points): 17 s on 4 vCPUs (Intel Xeon).", "Our DFT code, r²SCAN+rVV10+SOC single point with band energies, 2 runs (12 atoms, 16 k-points): 11 s (with a search for the band edges over many further k-points) and 20 s (bands at 10 k-points) on 16 vCPUs.", "Together these used 26 vCPU-minutes."]}}